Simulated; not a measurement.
{"property": "hyperfine couplings of a paramagnetic defect, as ESR and ENDOR would see them", "host": "β-Si₃N₄", "formula": "Si3N4", "defect": "an interstitial Ag", "symbol": "Ag_i", "charge": -2, "spin_S": "1/2", "method": "Every coupling is calculated by DFT, and not measured, in the plane-wave PAW program VASP 6.6.1 (a patched build), with the tensors as in Szász, Hornos, Marsman and Gali (Phys. Rev. B 88, 075202). Each is under its method's name: the screened hybrid HSE06; DD-PBE0, an unscreened hybrid with a share of 1/ε∞ = 0.248 of exact exchange (with ε∞ from r²SCAN in our DFT code); the meta-GGA r²SCAN; or the GGA PBEsol. With less exact exchange a trapped carrier tends to spread further. The cell has 168 sites, on r²SCAN's lattice from our DFT code, with the Γ point alone, a cutoff of 400 eV and the PAW files Ag_sv_GW, N and Si_GW. The starting structure and the spin came from an earlier search over sites, shapes and spins, in r²SCAN and HSE06 in our DFT code. HSE06 relaxed it at that spin, aiming at forces under 0.05 eV/Å. Each method was then made self-consistent at that one structure and spin, from HSE06's orbitals. The contact term includes VASP's perturbative term for the core's polarisation at Ag and N, which VASP finds with a GGA's potential in every method. It leaves out the frozen core's polarisation at Si. The calculation is scalar-relativistic, with no spin–orbit coupling, and so has no g shift and no orbital term. It has no vibrations either. Nuclear spins, moments and abundances are from EasySpin's table, after Stone (IAEA INDC(NDS)-0658 and 0650).", "lab_check": "For transition-metal guests' own nuclei, the method missed its check against 28 measured couplings: HSE06's median error in a coupling's size was 39%, with 8 within 30%. DD-PBE0's was 39%, r²SCAN's 51% and PBEsol's 48%. Even the 16 d³ and d⁵ ions of V to Fe, which have little orbital moment, were all too small in size in HSE06, by 30 to 57%. The 5 d⁷ and d⁸ ions of Co, Ni and Cu, whose orbital term is left out, were all too large, by 15 to 216%. For nuclei other than transition-metal guests' own, the method passed its check against 73 measured couplings of 45 centres: HSE06's median error in a coupling's size was 7%, with 65 within 30%. DD-PBE0's was 7%, r²SCAN's 10% and PBEsol's 19%. HSE06's median error in 16 measured quadrupole couplings' sizes was 8%, and 58 of 71 centres had the point group of their source's model. Signs weren't checked, and many of the measured values were read from abstracts or from others' tables. Another 8 measured centres have no finished calculation.", "known_error": "In tests in HSE06 on a few centres, the largest coupling of the atom with the most spin changed by up to 7% in a cell twice as large (5 centres, in SiC, AlN, Si₃N₄ and HfO₂), by up to 3% with a higher cutoff and finer grids (9 centres), and by under 1% when relaxed further (10). In the first two of those tests, weaker couplings changed by up to 11% and 6%. All of those were at the Γ point. For five more centres in smaller cells of InGaZnO₄, In₂O₃ and ZnO, three of them at a mean-value point, the higher cutoff and finer grids changed none by over 4%. In narrower gaps the spin reaches further, and the errors are larger: for Se⁺ in Si, in PBEsol, 512 sites on a mesh changed the nearest Si's coupling by about 20%, and a weaker one by over a factor of two. Each PAW file was tested on a few small radicals or free ions, against all-electron X2C in PySCF in the same functional, with the coupling's operator by our own code. Each isotope below has VASP's error in a for the worst test with s-like spin, and for the worst with pure p or d spin, whose a comes from polarisation alone, where there was such a test. Those errors are percentages of the all-electron HSE06 value, and a positive one lies on the side away from zero. With p or d spin, much of r²SCAN's and PBEsol's difference from HSE06 in a is this error in the core's treatment, so b and the atoms' spins compare the functionals more fairly. The field gradients weren't tested in that way. Quadrupole couplings of B, Zn, Ga, Ge and In may be somewhat off. Searching 47 defects again, with three times the random moves, found a state that was over 0.1 eV lower at 5 of their 154 stable charges (3%), all in oxides.", "definitions": "Couplings are for H = S·A·I, with the state's whole spin S, and include the sign of the isotope's magnetic moment. The isotropic part a is the contact term. The axial part b is half of the dipolar principal value of largest size, so an axial tensor has a + 2b along its axis and a − b across it. At g = 2, 28.0 MHz splits a line by 1 mT. Vzz is the electric field gradient's principal value of largest size, and η is |Vxx − Vyy|/|Vzz|. In the methods other than HSE06, b and Vzz are from the principal values whose axes lie nearest to HSE06's. An atom's spin is the net spin, in electrons, of all the space that is nearer to it than to any other atom, so a vacancy's is shared among its neighbours. The parts by angular momentum are those within its PAW sphere, which misses much of a diffuse orbital and can take in some of a neighbour's. Places are in Å from the defect's middle. They and the axes are in the Cartesian frame of the primitive cell below. A small v is a vacancy.", "notes": ["In the search this charge was never the lowest, at any Fermi level in the gap, so it would be seen only out of equilibrium, as after light or irradiation.", "A list of an atom's neighbours stops at twelve, so more can lie within its range of lengths."], "structure_in_HSE06": {"in_words": "One Ag lies between the sites, with 7 N at 2.55 to 2.98 Å and 5 Si at 2.63 to 2.92 Å. Of the host's other atoms, these have drawn together: Si–Si from 2.91 to 2.37 Å and Si–N from 3.11 to 1.93 Å.", "atoms_as_element_x_y_z_spin": ["Ag 0.00 0.00 0.00 0.15", "N -1.39 -2.69 0.00 0.09"]}, "spin_on_all_atoms_by_element": {"HSE06": {"Ag": 0.15, "N": 0.35, "Si": 0.49}, "DD-PBE0": {"Ag": 0.15, "N": 0.35, "Si": 0.49}, "r²SCAN": {"Ag": 0.14, "N": 0.36, "Si": 0.51}, "PBEsol": {"Ag": 0.14, "N": 0.37, "Si": 0.49}}, "isotopes": {"¹⁰⁷Ag": {"I": "1/2", "γ/2π_MHz/T": -1.731, "natural_abundance_percent": 51.839, "tests_on_radicals": {"with pure d spin": {"all_electron_a_in_HSE06_MHz": 108, "VASP's_error_percent": {"HSE06": 2}}, "with s-like spin": {"all_electron_a_in_HSE06_MHz": -1759, "VASP's_error_percent": {"HSE06": 1, "r²SCAN": 1, "PBEsol": 0}}, "VASP's_error_in_b_in_HSE06_percent": 1}}, "²⁹Si": {"I": "1/2", "γ/2π_MHz/T": -8.465, "natural_abundance_percent": 4.6832, "tests_on_radicals": {"with s-like spin": {"all_electron_a_in_HSE06_MHz": -416, "VASP's_error_percent": {"HSE06": 1, "r²SCAN": -5, "PBEsol": 2}}, "with pure p spin": {"all_electron_a_in_HSE06_MHz": -145, "VASP's_error_percent": {"HSE06": 3, "r²SCAN": -15, "PBEsol": 8}}, "VASP's_error_in_b_in_HSE06_percent": -1}}, "¹⁴N": {"I": "1", "γ/2π_MHz/T": 3.078, "Q_barn": 0.02044, "natural_abundance_percent": 99.632, "tests_on_radicals": {"with s-like spin": {"all_electron_a_in_HSE06_MHz": 127, "VASP's_error_percent": {"HSE06": 2, "r²SCAN": 13, "PBEsol": 5}}, "with pure p spin": {"all_electron_a_in_HSE06_MHz": 26.2, "VASP's_error_percent": {"HSE06": 6, "r²SCAN": 67, "PBEsol": 22}}, "VASP's_error_in_b_in_HSE06_percent": 3}}}, "about_the_shells": "No symmetry was imposed on the runs. The approximate point group has those of the crystal's operations that keep the nearby atoms within 0.07 Å (0.2 Å in a flexible network, if its bonds match), and the main spins and their couplings within 15%, in HSE06 or on a mesh if one was run. Spins and tensors are averaged over it, since the supercell and its k-point often have less symmetry than the defect. Where they split like nuclei by more than that, the group found is too low. A shell is the nuclei of one element that lie about as far from the defect's middle and whose principal values match within about 5% of the largest, by symmetry or by chance. Its values are their mean, and its place, neighbours and axis are those of one of them. Only the defect's own atoms, those with the most spin and the most strongly coupled are given, and none that lies nearly as close to the defect's image in the next cell. The values are for one frozen structure, whose spin can be gathered on fewer atoms than ESR finds. A real centre that hops or tunnels between like distortions shows their average, and one on another of the host's sites may differ.", "approximate_point_group": "Cs", "shells": [{"nucleus": "¹⁰⁷Ag", "count": 1, "role": "the defect's own", "place_Å": "0.00 0.00 0.00", "from_the_nearest_atom_with_the_most_spin_Å": 2.7, "neighbours": "6 N at 2.55 to 2.89 Å and 5 Si at 2.63 to 2.92 Å", "spin_on_each_atom": {"HSE06": 0.152, "DD-PBE0": 0.152, "r²SCAN": 0.135, "PBEsol": 0.141}, "spin_in_its_sphere_in_HSE06": {"s": 0.054, "d": -0.001}, "isotropic_a_MHz": {"HSE06": -585, "DD-PBE0": -585, "r²SCAN": -529, "PBEsol": -512}, "core's_part_of_a_in_HSE06_MHz": -3.45, "axial_b_MHz": {"HSE06": 2.84, "DD-PBE0": 2.87, "r²SCAN": 2.97, "PBEsol": 0.8}, "principal_values_in_HSE06_MHz": [-590, -585, -579]}, {"nucleus": "²⁹Si", "count": 2, "role": "the one with the most spin in HSE06", "place_Å": "-2.03 -1.33 -1.19", "neighbours": "4 N at 1.80 to 1.92 Å and 1 Si at 2.37 Å", "spin_on_each_atom": {"HSE06": 0.187, "DD-PBE0": 0.187, "r²SCAN": 0.193, "PBEsol": 0.18}, "spin_in_its_sphere_in_HSE06": {"s": 0.017, "p": 0.052, "d": 0.027}, "isotropic_a_MHz": {"HSE06": -148, "DD-PBE0": -148, "r²SCAN": -163, "PBEsol": -163}, "axial_b_MHz": {"HSE06": -22.5, "DD-PBE0": -22.5, "r²SCAN": -23.7, "PBEsol": -20.2}, "principal_values_in_HSE06_MHz": [-193, -127, -123], "axis_of_b_in_HSE06": "-0.38 0.28 0.88"}, {"nucleus": "²⁹Si", "count": 2, "place_Å": "-2.33 1.35 2.91", "from_the_nearest_atom_with_the_most_spin_Å": 3.2, "neighbours": "4 N at 1.69 to 1.75 Å", "spin_on_each_atom": {"HSE06": 0.009, "DD-PBE0": 0.009, "r²SCAN": 0.01, "PBEsol": 0.01}, "spin_in_its_sphere_in_HSE06": {"s": 0.004, "p": 0.005, "d": 0.001}, "isotropic_a_MHz": {"HSE06": -33.4, "DD-PBE0": -33.3, "r²SCAN": -37.9, "PBEsol": -38.2}, "axial_b_MHz": {"HSE06": -1.97, "DD-PBE0": -1.97, "r²SCAN": -2.14, "PBEsol": -1.96}, "principal_values_in_HSE06_MHz": [-37.4, -31.7, -31.3], "axis_of_b_in_HSE06": "-0.22 0.34 0.91"}, {"nucleus": "¹⁴N", "count": 1, "place_Å": "-1.39 -2.69 0.00", "from_the_nearest_atom_with_the_most_spin_Å": 1.92, "neighbours": "4 Si at 1.75 to 1.93 Å", "spin_on_each_atom": {"HSE06": 0.086, "DD-PBE0": 0.086, "r²SCAN": 0.092, "PBEsol": 0.085}, "spin_in_its_sphere_in_HSE06": {"s": 0.003, "p": 0.051}, "isotropic_a_MHz": {"HSE06": 7.12, "DD-PBE0": 7.08, "r²SCAN": 12.9, "PBEsol": 6.95}, "core's_part_of_a_in_HSE06_MHz": -4.17, "axial_b_MHz": {"HSE06": 4.41, "DD-PBE0": 4.41, "r²SCAN": 4.72, "PBEsol": 4.25}, "principal_values_in_HSE06_MHz": [15.9, 2.71, 2.71], "axis_of_b_in_HSE06": "0.86 -0.51 0.00", "quadrupole_coupling_eQVzz/h_MHz": {"HSE06": -1.15, "DD-PBE0": -1.15, "r²SCAN": -0.99, "PBEsol": -1.02}, "η_in_HSE06": 0.62}, {"nucleus": "²⁹Si", "count": 1, "place_Å": "1.61 -5.35 0.00", "from_the_nearest_atom_with_the_most_spin_Å": 5.55, "neighbours": "4 N at 1.67 to 1.74 Å", "spin_on_each_atom": {"HSE06": 0.003, "DD-PBE0": 0.003, "r²SCAN": 0.004, "PBEsol": 0.004}, "spin_in_its_sphere_in_HSE06": {"s": 0.001, "p": 0.002}, "isotropic_a_MHz": {"HSE06": -13.3, "DD-PBE0": -13.2, "r²SCAN": -15.3, "PBEsol": -16.2}, "axial_b_MHz": {"HSE06": -0.81, "DD-PBE0": -0.81, "r²SCAN": -0.9, "PBEsol": -0.92}, "principal_values_in_HSE06_MHz": [-14.9, -12.5, -12.4], "axis_of_b_in_HSE06": "0.81 -0.59 0.00"}, {"nucleus": "¹⁴N", "count": 2, "place_Å": "-2.43 0.43 1.50", "from_the_nearest_atom_with_the_most_spin_Å": 1.83, "neighbours": "3 Si at 1.69 to 1.83 Å", "spin_on_each_atom": {"HSE06": 0.03, "DD-PBE0": 0.03, "r²SCAN": 0.032, "PBEsol": 0.033}, "spin_in_its_sphere_in_HSE06": {"s": 0.003, "p": 0.01}, "isotropic_a_MHz": {"HSE06": 8.94, "DD-PBE0": 8.93, "r²SCAN": 11.7, "PBEsol": 9.94}, "core's_part_of_a_in_HSE06_MHz": -0.59, "axial_b_MHz": {"HSE06": 1.24, "DD-PBE0": 1.24, "r²SCAN": 1.32, "PBEsol": 1.17}, "principal_values_in_HSE06_MHz": [11.4, 7.95, 7.46], "axis_of_b_in_HSE06": "0.42 0.76 0.49", "quadrupole_coupling_eQVzz/h_MHz": {"HSE06": -1.99, "DD-PBE0": -2.0, "r²SCAN": -1.99, "PBEsol": -1.84}, "η_in_HSE06": 0.2}, {"nucleus": "¹⁴N", "count": 2, "place_Å": "1.24 -2.12 -1.47", "from_the_nearest_atom_with_the_most_spin_Å": 3.38, "neighbours": "3 Si at 1.73 to 1.77 Å", "spin_on_each_atom": {"HSE06": 0.028, "DD-PBE0": 0.028, "r²SCAN": 0.026, "PBEsol": 0.025}, "spin_in_its_sphere_in_HSE06": {"s": 0.003, "p": 0.014}, "isotropic_a_MHz": {"HSE06": 8.29, "DD-PBE0": 8.29, "r²SCAN": 8.6, "PBEsol": 6.65}, "core's_part_of_a_in_HSE06_MHz": -1.02, "axial_b_MHz": {"HSE06": 1.22, "DD-PBE0": 1.23, "r²SCAN": 1.2, "PBEsol": 1.06}, "principal_values_in_HSE06_MHz": [10.7, 7.11, 7.03], "axis_of_b_in_HSE06": "0.64 -0.61 -0.46", "quadrupole_coupling_eQVzz/h_MHz": {"HSE06": -2.3, "DD-PBE0": -2.31, "r²SCAN": -2.28, "PBEsol": -2.13}, "η_in_HSE06": 0.07}, {"nucleus": "¹⁴N", "count": 1, "place_Å": "0.29 -4.33 0.00", "from_the_nearest_atom_with_the_most_spin_Å": 3.98, "neighbours": "3 Si at 1.67 to 1.74 Å", "spin_on_each_atom": {"HSE06": 0.01, "DD-PBE0": 0.01, "r²SCAN": 0.011, "PBEsol": 0.012}, "spin_in_its_sphere_in_HSE06": {"s": 0.002, "p": 0.006}, "isotropic_a_MHz": {"HSE06": 6.63, "DD-PBE0": 6.64, "r²SCAN": 7.34, "PBEsol": 6.67}, "core's_part_of_a_in_HSE06_MHz": -0.32, "axial_b_MHz": {"HSE06": 0.54, "DD-PBE0": 0.53, "r²SCAN": 0.58, "PBEsol": 0.6}, "principal_values_in_HSE06_MHz": [7.71, 6.13, 6.07], "axis_of_b_in_HSE06": "0.75 -0.67 0.00", "quadrupole_coupling_eQVzz/h_MHz": {"HSE06": -1.51, "DD-PBE0": -1.51, "r²SCAN": -1.49, "PBEsol": -1.37}, "η_in_HSE06": 0.56}], "agreement_between_methods": {"about": "Each is against HSE06. The overlap is 1 − Σ|s − s′|/Σ(|s| + |s′|) over all atoms, and is 1 where their spins are the same. The counts and the mean are over the shells above that have a principal value of 5 MHz or more in HSE06, and the mean is of the changes' sizes, in the principal value whose axis lies nearest to that of HSE06's largest. DD-PBE0 has nearly HSE06's share of exact exchange in this host, so their agreement is little test.", "DD-PBE0": {"overlap_of_the_atoms'_spins": 1.0, "shells_with_the_same_sign_of_a": "8 of 8", "same_strongest_shell": true, "mean_change_in_the_largest_principal_value_percent": 0}, "r²SCAN": {"overlap_of_the_atoms'_spins": 0.97, "shells_with_the_same_sign_of_a": "8 of 8", "same_strongest_shell": true, "mean_change_in_the_largest_principal_value_percent": 16}, "PBEsol": {"overlap_of_the_atoms'_spins": 0.96, "shells_with_the_same_sign_of_a": "8 of 8", "same_strongest_shell": true, "mean_change_in_the_largest_principal_value_percent": 10}}, "host_crystal": {"space_group": "P6_3/m", "primitive_cell_Å": ["0.0000 0.0000 -2.9061", "3.8027 -6.5865 0.0000", "-7.6055 0.0000 0.0000"], "supercell_matrix": [[0, 2, 1], [0, 1, -1], [-4, -1, 0]], "nearest_image_Å": 13.2}, "run_times": ["a rough start in PBEsol or PBEsol+U, an HSE06 relaxation, and the couplings in HSE06 and then in the three other methods, in VASP (169 atoms): 5,010 s on 16 vCPUs (AMD EPYC)."]}